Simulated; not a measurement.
{"formula": "AgCuS4", "space_group": "P2/c", "property": "orbital make-up of the electronic states", "method": {"name": "r²SCAN, with Löwdin's projections of the states", "program": "our DFT code", "known_error": "In our tests on 61 crystals, our DFT code and VASP agreed within 0.05 eV on a centre and 1 point on a share nine times in ten, but another choice of orbitals often changes a share by 10 to 60% of itself, and typically moves a centre by 0.1 eV, or by 0.3 for an early metal's d and 0.7 for a metal's p."}, "notes": ["Our DFT code projects the states on free atoms' orbitals, made orthogonal by Löwdin's method, and our own script averages over energy, so counts and shares are approximate.", "A shell's centre is the mean energy of the middle 80% of its filled states, over all its element's atoms, and its marks are the means around their 10% and 90% points. Its count includes its share of the bonds, so a formally empty shell has one too.", "Energies are from the Fermi level, and states are counted down to −12 eV, or −17 for S 3p. A shell may have gaps between its marks, so its centre is a mean and needn't be a level. Weight in a distant band can pull a mark far out, and the centre too.", "Densities of states are of both spins, and are converged to about 5%, except beside narrow peaks and in dips. Those at the Fermi level are averaged over about 0.1 eV, so beside a steep edge they take in its tail.", "The rest of the states lies in shells that aren't named, such as most elements' outer s, or in no orbital, as between the atoms. Most metals' empty p shells aren't projected on, so their neighbours' counts and shares take in part of that weight.", "The remaining notes are on the crystal's structure and ground state.", "r²SCAN puts Cu's and Ag's filled d levels too high, so such a compound's gap is typically 0.6 to 1.1 eV too narrow, and can close."], "values": {"filled_shells": {"Ag 4d": {"electrons_per_atom": 9.8, "centre_eV": -3.79, "lower_mark_eV": -5.2, "upper_mark_eV": -2.2}, "Cu 3d": {"electrons_per_atom": 9.5, "centre_eV": -3.55, "lower_mark_eV": -5.3, "upper_mark_eV": -2.5}, "S 3p": {"electrons_per_atom": 4.4, "centre_eV": -3.99, "lower_mark_eV": -7.6, "upper_mark_eV": -1.0}}, "states_at_the_fermi_level_per_eV_per_atom": 0.047, "mean_states_per_eV_per_atom_in_ranges_from_the_fermi_level": {"−1.5 to 0 eV": 0.49, "−0.3 to 0 eV": 0.064, "0 to 0.3 eV": 0.25, "0 to 1.5 eV": 0.22}, "shares_at_the_fermi_level_percent": {"S 3p": 71, "Cu 3d": 15, "Ag 4d": 6, "the rest": 8}, "states_at_the_fermi_level_per_eV_per_atom_of_its_element": {"Ag 4d": 0.018, "Cu 3d": 0.042, "S 3p": 0.05}}, "structure": {"cell": {"a": 7.837, "b": 4.089, "c": 8.502, "beta": 121.31}, "sites": [["Ag", "2e", 0, 0.0081, 0.25], ["Cu", "2b", 0.5, 0.5, 0], ["S", "4g", 0.2321, 0.4364, 0.2125], ["S", "4g", 0.3039, 0.1709, 0.0495]], "relaxed_in": "r²SCAN", "starting_structure": "a calculated one from the Alexandria database"}, "ground_state": {"method": "r²SCAN", "program": "our DFT code", "energy_above_hull_meV_per_atom": 57, "magnetic_order": "none"}, "notes_on_the_results": {"notes": ["Within 1.5 eV of the Fermi level the density of states, per eV and atom and averaged over about 0.1 eV, is highest (0.87) at −1.05 eV. It stays above half of that from −1.93 to −0.58 eV, which reaches beyond those 1.5 eV. Within 1.5 eV of the Fermi level it is lowest (0.000) at +1.35 eV."]}, "run_times": {"this_property": ["Our DFT code, r²SCAN single point with density of states (12 atoms, 225 k-points, 1,440-point k-mesh for the density of states): 37 s on 16 vCPUs (AMD EPYC)."]}}